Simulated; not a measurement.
{"formula": "RbMn(SeO4)2", "space_group": "P-1", "property": "effective masses", "method": {"name": "r²SCAN without spin–orbit coupling or phonons, as the bare bands' conductivity masses, averaged over each edge's carriers at 300 K", "program": "The DFT code and BoltzTraP2 26.3.1"}, "notes": ["A carrier's mass is the harmonic mean over directions.", "The distance to the next band is the least at one k-point, among the states within 0.1 eV of the edge.", "The moments are held in their order, which a real crystal may have lost at 300 K. Another order, even of nearly the same energy, can halve or double a heavy mass.", "Values are capped at 50 mₑ. A heavier mass is only rough, and the interpolation's noise can make it far too light.", "The remaining notes are on the crystal's structure and ground state.", "r²SCAN can choose the wrong magnetic order, or give one to a crystal that really has none."], "caution": "Some of these results are doubtful; see the notes after them.", "values": {"electron_mass_mₑ": 25, "electron_masses_by_direction_mₑ": {"at 5° from [1−10]": 11, "at 17° from [110]": 47, "at 17° from the normal to the ab plane": "over 50"}, "electron_density_of_states_mass_mₑ": 15, "effective_density_of_conduction_states_at_300_K_per_cm3": 1.5e+21, "distance_to_the_next_conduction_band_of_its_spin_eV": 1.09, "hole_mass_mₑ": 5.8, "hole_masses_by_direction_mₑ": {"at 2° from [1−10]": 2.0, "at 5° from [110]": 49, "at 3° from the normal to the ab plane": "over 50"}, "hole_density_of_states_mass_mₑ": 9.0, "effective_density_of_valence_states_at_300_K_per_cm3": 6.8e+20, "distance_to_the_next_valence_band_of_its_spin_eV": 1.05}, "structure": {"cell": {"a": 4.854, "b": 5.043, "c": 8.322, "alpha": 82.46, "beta": 84.94, "gamma": 67.78}, "sites": [["Rb", "1a", 0, 0, 0], ["Mn", "1b", 0, 0, 0.5], ["Se", "2i", 0.386, 0.3731, 0.3059], ["O", "2i", 0.2424, 0.7792, 0.6785], ["O", "2i", 0.2353, 0.2335, 0.4655], ["O", "2i", 0.2858, 0.7175, 0.3228], ["O", "2i", 0.3139, 0.3173, 0.1305]], "relaxed_in": "r²SCAN", "starting_structure": "a calculated one from the Open Quantum Materials Database"}, "ground_state": {"method": "r²SCAN", "program": "dft", "energy_above_hull_meV_per_atom": 29, "magnetic_order": "antiferromagnetic"}, "notes_on_the_results": {"notes": ["Electrons: 10.9 mₑ at 5° from [1−10], 46.8 at 17° from [110] and 110 at 17° from the normal to the ab plane, with a harmonic mean of 24.7. Their density-of-states mass, with all bands and valleys, is 15.4 mₑ. At the edge's own wavevector, the next band of its spin lies 1.34 eV higher. Among the states within 0.1 eV of the edge, that vertical distance falls to about 1.09 eV.", "Holes: 2.03 mₑ at 2° from [1−10], 48.9 at 5° from [110] and 420 at 3° from the normal to the ab plane, with a harmonic mean of 5.83. Their density-of-states mass, with all bands and valleys, is 9.04 mₑ. At the edge's own wavevector, the next band of its spin lies 1.18 eV lower. Among the states within 0.1 eV of the edge, that vertical distance falls to about 1.05 eV.", "The gap of these bands, 1.25 eV, is well under HSE06's, 3.16, but HSE06 can overstate the gaps of such compounds, so either may be the nearer.", "The magnetic cell is twice as large as the crystal's primitive cell. That folds the bands, so the next band can be the same one, brought from another wavevector.", "The remaining notes are on the crystal's structure and ground state.", "Without a U, the gap in r²SCAN of a compound with moments on an open d shell can be several times too narrow."], "on_the_method": {"known_error": "We have no test on magnets or on bands as narrow as its electrons' and holes', whose masses depend strongly on the functional, and whose real carriers often hop as small polarons."}}, "run_times": {"this_property": ["r²SCAN single point with band energies, 5 runs (24 atoms, 112 k-points, spin-polarised): from 34 s (bands at 2 k-points) to 1.8 min (bands at 320 k-points) on 16 vCPUs (Intel Xeon), summing to 6.4 min.", "BoltzTraP2, band interpolation and Boltzmann transport (24 atoms, 4 bands, 327 irreducible k-points): 3 s on 4 vCPUs (Intel Xeon).", "Together these used 1.7 vCPU-hours."]}}